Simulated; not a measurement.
{"material": "CaAu₅ on InAlAs₂(001)", "family": "metallic compounds on III–V and II–VI semiconductors", "design": {"semiconductor": "InAlAs2", "face": "(001)", "contact": "CaAu5"}, "name": "CaAu₅ on InAlAs₂(001)", "semiconductor": "InAlAs2", "semiconductor_face": "(001)", "contact": "CaAu5", "contact_structure": "relaxed from COD 1510549", "contact_space_group": "F-43m", "spin": "none, so any magnetic order is left out", "terminating_element": null, "segregated_element": null, "method": "Periodic cells of alternating semiconductor and contact, each with two interfaces and its own orientation of the contact, which takes the strain. The learned potential PET-MAD chose each cell's endings and arrangement. Our DFT code then relaxed all but the semiconductor's middle in r²SCAN (PAW, 480 eV). A barrier joins r²SCAN's Fermi level to the bulk's HSE06 band edges through the electrostatic potential in that middle, with spin–orbit coupling in the valence edge. It and the interface energy are means of the cell's two interfaces. The interface energy is against the bulk semiconductor and the strained contact, whose strain energy is the learned potential's, at the chemical potentials given, which are in the middle of any range that is left free, and against the pure element for any added atoms. That with no reservoir has each cell at the potentials that favour it least, of those that the two crystals allow with the difference between the two mixed elements held as given. A relaxation has settled once its forces are under 0.12 eV/Å and the next step promises under 0.03 eV, or once they are under 0.35 eV/Å and two steps have gained under 0.03 eV.", "check_against_measurements": {"summary": "This method failed its comparison with measurements on such contacts. Against 47 published barriers of cleanly laid contacts on III–V crystals, nearly all pure metals and two on an antimony-covered face, it was 0.30 eV off (root mean square), and 0.19 eV too low on average. The difference between two contacts on one crystal was 0.22 eV off, which is worse than the 0.17 eV of predicting none, though the difference between two semiconductors under one metal did beat that. These compounds, the ordered alloys and interface energies are unchecked. So these values are this method's, and aren't known to be a real contact's.", "properties": {}}, "notes": ["arsenic's chemical potential is against its layers as r²SCAN relaxed them, which lie much further apart than in grey arsenic", "every interface is clean and at 0 K; the search lets the outer 3 to 4 Å of each crystal mix, which for a reactive metal can take up most or all of the contact, as that may be only 11 Å thick", "the search is short and can miss the lowest arrangement, and the barriers have no image lowering or band bending", "the k-mesh is shifted to leave out the zone's centre, so states at a band's very edge aren't sampled; a negative barrier means that the Fermi level lies in the band, and its size is rough", "VASP supplied the band edges' small steps from the k-mesh to the true extrema, and the spin–orbit shift", "the two mixed elements' chemical potentials differ as the energies of formation of InAs and AlAs do, or as nearly as the contact allows", "InAlAs₂ is an ordered crystal, which stands for the alloy with equal parts"], "caution": "Some of these results are doubtful; see the notes after them.", "electron_barrier_eV": 0.54, "hole_barrier_eV": 0.82, "hse06_band_gap_eV": 1.36, "interface_energy_J_per_m2": 0.25, "interface_energy_with_no_reservoir_J_per_m2": 0.72, "values_are": "means over the cells", "cells_without_a_result": 0, "barrier_standard_error_eV": 0.08, "barrier_standard_error_is": "from the difference between a cell's two interfaces", "chemical_potentials_against_the_elements_eV": {"In": -0.37, "Al": -0.85, "As": -0.37, "Ca": -1.34, "Au": -0.27}, "cells": [{"contact_face": "(111)", "contact_strains_percent": [6.6, 2.6], "area_angstrom2": 86.3, "formula": "Al20As45Au51Ca14In25", "electron_barrier_eV": 0.51, "hole_barrier_eV": 0.85, "interface_energy_J_per_m2": 0.2, "rough_electron_barriers_at_the_semiconductors_upper_and_lower_faces_from_the_field_in_its_middle_eV": [0.44, 0.58], "k_mesh": [6, 2, 1], "largest_force_eV_per_angstrom": 0.09, "relaxation_settled": true, "thickest_mixed_layer_angstrom": 0.8, "contact_atoms": 65, "contact_atoms_over_3.6_angstrom_from_the_semiconductors": 46, "structure_from_the_learned_potential": {"lattice_angstrom": [[4.156, 4.156, 0.0], [-12.467, 8.311, 0.0], [0.032, 0.137, 42.641]], "species": ["Au", "Au", "Au", "Au", "Au", "Au", "Au", "Au", "Au", "Au", "Au", "Au", "Au", "Ca", "Ca", "Ca", "Ca", "Au", "As", "As", "As", "As", "As", "Au", "In", "In", "In", "In", "In", "As", "As", "As", "As", "As", "Al", "Al", "Al", "Al", "Al", "As", "As", "As", "As", "As", "In", "In", "In", "In", "In", "As", "As", "As", "As", "As", "Al", "Al", "Al", "Al", "Al", "As", "As", "As", "As", "As", "In", "In", "In", "In", "In", "As", "As", "As", "As", "As", "Al", "Al", "Al", "Al", "Al", "As", "As", "As", "As", "As", "In", "In", "In", "In", "In", "As", "As", "As", "As", "As", "Al", "Al", "Al", "Al", "Al", "As", "As", "As", "As", "As", "Ca", "In", "In", "In", "In", "In", "Au", "Au", "Au", "Au", "Au", "Au", "Ca", "Ca", "Ca", "Au", "Au", "Au", "Au", "Au", "Au", "Au", "Au", "Au", "Au", "Au", "Au", "Au", "Au", "Au", "Ca", "Ca", "Ca", "Au", "Au", "Au", "Au", "Au", "Au", "Au", "Au", "Au", "Au", "Au", "Au", "Au", "Au", "Au", "Ca", "Ca", "Ca"], "cartesian_positions_angstrom": [[-8.527, 9.74, -16.472], [-7.81, 6.93, -16.22], [-1.817, 2.841, -16.159], [-0.356, -0.029, -15.972], [-4.457, 3.646, -16.025], [-2.437, 5.612, -16.003], [-7.206, 4.24, -15.821], [-5.754, 9.211, -15.864], [1.359, 2.27, -16.072], [-5.313, 6.527, -14.901], [1.453, 4.662, -14.635], [-10.226, 7.921, -14.832], [-3.669, 4.82, -13.519], [-0.341, 2.313, -13.557], [-8.079, 6.244, -13.303], [-8.154, 10.115, -13.605], [-0.774, 6.203, -13.502], [-3.94, 7.622, -12.687], [1.621, 4.226, -11.951], [-10.08, 8.261, -11.998], [-6.306, 8.303, -12.01], [-1.946, 4.16, -11.806], [-5.869, 4.237, -11.871], [-12.54, 8.271, -11.768], [2.058, 2.078, -10.292], [-6.203, 10.313, -10.241], [-2.045, 6.288, -10.197], [-2.215, 2.099, -10.179], [-6.178, 6.306, -10.212], [-0.031, 2.062, -8.656], [-8.314, 10.4, -8.653], [-8.287, 6.228, -8.631], [-4.128, 6.267, -8.595], [-0.038, 6.241, -8.503], [-8.315, 8.318, -7.28], [-4.151, 4.185, -7.225], [-4.148, 8.332, -7.242], [0.006, 0.002, -7.274], [0.008, 4.125, -7.243], [-10.388, 8.312, -5.922], [-6.234, 4.166, -5.894], [-6.24, 8.316, -5.918], [2.093, 4.145, -5.912], [-2.068, 4.152, -5.898], [-6.233, 10.389, -4.298], [-2.078, 6.233, -4.298], [-6.233, 6.233, -4.298], [-10.389, 10.389, -4.298], [-2.078, 2.078, -4.298], [-8.311, 6.233, -2.695], [0.0, 6.233, -2.695], [-4.156, 6.233, -2.695], [-8.311, 10.389, -2.695], [0.0, 2.078, -2.695], [-8.311, 8.311, -1.348], [-4.156, 4.156, -1.348], [-4.156, 8.311, -1.348], [0.0, 0.0, -1.348], [0.0, 4.156, -1.348], [-10.389, 8.311, 0.0], [-6.233, 4.156, 0.0], [-6.233, 8.311, 0.0], [2.078, 4.156, 0.0], [-2.078, 4.156, 0.0], [-6.233, 10.389, 1.603], [-2.078, 6.233, 1.603], [-6.233, 6.233, 1.603], [-10.389, 10.389, 1.603], [-2.078, 2.078, 1.603], [-8.311, 6.233, 3.206], [0.0, 6.233, 3.206], [-4.156, 6.233, 3.206], [-8.311, 10.389, 3.206], [0.0, 2.078, 3.206], [-8.311, 8.311, 4.554], [-4.156, 4.156, 4.554], [-4.156, 8.311, 4.554], [0.0, 0.0, 4.554], [0.0, 4.156, 4.554], [-10.381, 8.292, 5.916], [-6.241, 4.152, 5.914], [-6.237, 8.304, 5.918], [2.083, 4.147, 5.902], [-2.082, 4.165, 5.899], [-2.098, 2.082, 7.476], [-10.372, 10.379, 7.492], [-6.202, 10.375, 7.523], [-6.232, 6.225, 7.517], [-2.129, 6.23, 7.521], [-0.014, 6.232, 9.068], [0.005, 2.11, 9.079], [-8.293, 10.388, 9.133], [-4.196, 6.224, 9.167], [-8.295, 6.171, 9.175], [-0.011, 0.064, 10.4], [-0.003, 4.189, 10.426], [-8.302, 8.273, 10.437], [-4.199, 4.105, 10.459], [-4.152, 8.258, 10.583], [-2.097, 4.105, 11.715], [2.036, 4.117, 11.852], [-10.366, 8.371, 11.896], [-2.046, 8.157, 11.931], [-6.266, 8.341, 11.979], [-8.347, 10.529, 12.882], [-1.918, 2.116, 13.449], [-9.369, 6.282, 13.456], [-6.194, 6.114, 13.494], [-2.123, 5.97, 13.575], [1.043, 2.144, 13.602], [0.187, 5.503, 15.204], [-4.269, 6.418, 15.341], [-10.938, 7.295, 15.43], [-9.606, 10.802, 15.572], [-2.373, 3.9, 15.568], [-7.893, 5.535, 15.576], [-7.179, 8.594, 16.423], [-0.271, 1.655, 16.573], [-1.456, 7.553, 16.562], [-0.838, 4.524, 17.864], [-4.346, 8.021, 17.771], [1.809, 3.765, 17.906], [-9.979, 9.298, 17.887], [-9.291, 6.548, 17.865], [-3.483, 5.285, 17.846], [-6.471, 6.006, 17.905], [-2.928, 2.473, 17.97], [-7.989, 11.325, 17.975], [-1.668, 7.224, 19.648], [-0.397, 1.771, 19.694], [-7.165, 8.702, 19.524], [-4.782, 6.345, 19.968], [0.658, 5.032, 20.112], [-10.472, 7.773, 20.048], [-2.538, 4.06, 20.702], [-9.565, 10.982, 20.713], [-8.099, 5.429, 20.62], [-0.528, 6.169, 22.324], [-11.642, 8.929, 22.232], [-6.062, 7.502, 22.045], [-5.373, 4.732, 22.185], [0.15, 3.385, 22.264], [-6.722, 10.276, 22.137], [-3.284, 6.808, 22.208], [-1.945, 1.318, 22.36], [-8.787, 8.227, 22.17], [-2.76, 4.13, 23.913], [-9.665, 11.294, 23.902], [-8.158, 5.354, 23.842], [-1.855, 7.371, 24.46], [-0.301, 1.822, 24.474], [-6.999, 8.659, 24.3], [0.404, 5.047, 25.068], [-10.422, 7.699, 24.778], [-5.006, 6.384, 24.799]]}, "structure_relaxed_in_r2scan": {"lattice_angstrom": [[4.156, 4.156, 0.0], [-12.467, 8.311, 0.0], [0.027, 0.156, 42.591]], "species": ["Au", "Au", "Au", "Au", "Au", "Au", "Au", "Au", "Au", "Au", "Au", "Au", "Au", "Ca", "Ca", "Ca", "Ca", "Au", "As", "As", "As", "As", "As", "Au", "In", "In", "In", "In", "In", "As", "As", "As", "As", "As", "Al", "Al", "Al", "Al", "Al", "As", "As", "As", "As", "As", "In", "In", "In", "In", "In", "As", "As", "As", "As", "As", "Al", "Al", "Al", "Al", "Al", "As", "As", "As", "As", "As", "In", "In", "In", "In", "In", "As", "As", "As", "As", "As", "Al", "Al", "Al", "Al", "Al", "As", "As", "As", "As", "As", "In", "In", "In", "In", "In", "As", "As", "As", "As", "As", "Al", "Al", "Al", "Al", "Al", "As", "As", "As", "As", "As", "Ca", "In", "In", "In", "In", "In", "Au", "Au", "Au", "Au", "Au", "Au", "Ca", "Ca", "Ca", "Au", "Au", "Au", "Au", "Au", "Au", "Au", "Au", "Au", "Au", "Au", "Au", "Au", "Au", "Au", "Ca", "Ca", "Ca", "Au", "Au", "Au", "Au", "Au", "Au", "Au", "Au", "Au", "Au", "Au", "Au", "Au", "Au", "Au", "Ca", "Ca", "Ca"], "cartesian_positions_angstrom": [[-8.511, 9.734, -16.478], [-7.819, 6.948, -16.174], [-1.816, 2.884, -16.17], [-0.371, -0.04, -15.912], [-4.459, 3.643, -16.011], [-2.462, 5.634, -15.985], [-7.211, 4.248, -15.757], [-5.733, 9.216, -15.887], [1.397, 2.247, -16.017], [-5.34, 6.492, -14.896], [1.383, 4.747, -14.694], [-10.229, 7.966, -14.823], [-3.639, 4.791, -13.505], [-0.346, 2.37, -13.568], [-8.071, 6.248, -13.266], [-8.156, 10.068, -13.607], [-0.85, 6.224, -13.503], [-3.974, 7.602, -12.726], [1.659, 4.207, -11.94], [-10.055, 8.265, -11.954], [-6.321, 8.305, -11.973], [-1.911, 4.159, -11.773], [-5.911, 4.219, -11.843], [-12.51, 8.281, -11.9], [2.063, 2.092, -10.276], [-6.173, 10.32, -10.238], [-2.06, 6.283, -10.193], [-2.221, 2.086, -10.19], [-6.182, 6.3, -10.21], [-0.038, 2.052, -8.649], [-8.301, 10.396, -8.65], [-8.277, 6.22, -8.603], [-4.134, 6.257, -8.583], [-0.043, 6.234, -8.505], [-8.313, 8.319, -7.275], [-4.155, 4.177, -7.227], [-4.146, 8.321, -7.234], [0.005, -0.005, -7.271], [0.004, 4.117, -7.247], [-10.386, 8.313, -5.91], [-6.232, 4.162, -5.883], [-6.239, 8.314, -5.904], [2.088, 4.145, -5.904], [-2.072, 4.153, -5.892], [-6.233, 10.389, -4.298], [-2.078, 6.233, -4.298], [-6.233, 6.233, -4.298], [-10.389, 10.389, -4.298], [-2.078, 2.078, -4.298], [-8.311, 6.233, -2.695], [0.0, 6.233, -2.695], [-4.156, 6.233, -2.695], [-8.311, 10.389, -2.695], [0.0, 2.078, -2.695], [-8.311, 8.311, -1.348], [-4.156, 4.156, -1.348], [-4.156, 8.311, -1.348], [0.0, 0.0, -1.348], [0.0, 4.156, -1.348], [-10.389, 8.311, 0.0], [-6.233, 4.156, 0.0], [-6.233, 8.311, 0.0], [2.078, 4.156, 0.0], [-2.078, 4.156, 0.0], [-6.233, 10.389, 1.603], [-2.078, 6.233, 1.603], [-6.233, 6.233, 1.603], [-10.389, 10.389, 1.603], [-2.078, 2.078, 1.603], [-8.311, 6.233, 3.206], [0.0, 6.233, 3.206], [-4.156, 6.233, 3.206], [-8.311, 10.389, 3.206], [0.0, 2.078, 3.206], [-8.311, 8.311, 4.554], [-4.156, 4.156, 4.554], [-4.156, 8.311, 4.554], [0.0, 0.0, 4.554], [0.0, 4.156, 4.554], [-10.383, 8.295, 5.912], [-6.239, 4.147, 5.908], [-6.237, 8.305, 5.913], [2.083, 4.148, 5.899], [-2.082, 4.171, 5.895], [-2.094, 2.086, 7.479], [-10.371, 10.38, 7.503], [-6.21, 10.377, 7.529], [-6.23, 6.222, 7.518], [-2.118, 6.23, 7.531], [-0.005, 6.232, 9.07], [-0.002, 2.123, 9.072], [-8.297, 10.396, 9.133], [-4.192, 6.229, 9.156], [-8.294, 6.165, 9.155], [-0.028, 0.079, 10.402], [0.008, 4.192, 10.45], [-8.283, 8.265, 10.423], [-4.198, 4.113, 10.462], [-4.154, 8.263, 10.585], [-2.094, 4.122, 11.713], [2.04, 4.099, 11.876], [-10.355, 8.355, 11.825], [-2.049, 8.159, 11.916], [-6.273, 8.339, 11.963], [-8.319, 10.54, 12.865], [-1.883, 2.13, 13.458], [-9.392, 6.316, 13.524], [-6.154, 6.105, 13.531], [-2.13, 5.967, 13.613], [1.093, 1.991, 13.621], [0.162, 5.503, 15.216], [-4.226, 6.552, 15.353], [-10.944, 7.44, 15.45], [-9.535, 10.792, 15.566], [-2.317, 3.842, 15.583], [-7.869, 5.452, 15.568], [-7.157, 8.607, 16.365], [-0.282, 1.623, 16.567], [-1.411, 7.596, 16.549], [-0.805, 4.491, 17.856], [-4.332, 8.026, 17.802], [1.824, 3.745, 17.902], [-10.0, 9.26, 17.82], [-9.285, 6.542, 17.854], [-3.437, 5.296, 17.826], [-6.472, 6.052, 17.892], [-2.904, 2.474, 18.008], [-7.981, 11.261, 17.987], [-1.691, 7.169, 19.688], [-0.44, 1.817, 19.723], [-7.136, 8.721, 19.518], [-4.76, 6.322, 19.954], [0.645, 5.014, 20.105], [-10.466, 7.782, 20.03], [-2.536, 4.05, 20.699], [-9.563, 10.954, 20.688], [-8.092, 5.431, 20.606], [-0.528, 6.165, 22.326], [-11.649, 8.919, 22.216], [-6.069, 7.502, 22.01], [-5.366, 4.718, 22.153], [0.196, 3.375, 22.284], [-6.72, 10.286, 22.129], [-3.29, 6.783, 22.212], [-1.934, 1.29, 22.342], [-8.785, 8.228, 22.148], [-2.823, 4.136, 23.862], [-9.67, 11.344, 23.9], [-8.18, 5.321, 23.797], [-1.899, 7.429, 24.438], [-0.305, 1.834, 24.469], [-6.997, 8.656, 24.265], [0.387, 5.068, 25.037], [-10.433, 7.722, 24.762], [-5.023, 6.383, 24.779]]}}, {"contact_face": "(311)", "contact_strains_percent": [6.6, -3.6], "area_angstrom2": 51.8, "formula": "Al12As25Au27Ca7In15", "electron_barrier_eV": 0.6, "hole_barrier_eV": 0.76, "interface_energy_J_per_m2": 0.31, "rough_electron_barriers_at_the_semiconductors_upper_and_lower_faces_from_the_field_in_its_middle_eV": [0.76, 0.43], "k_mesh": [6, 4, 1], "largest_force_eV_per_angstrom": 0.079, "relaxation_settled": true, "thickest_mixed_layer_angstrom": 1.4, "contact_atoms": 34, "contact_atoms_over_3.6_angstrom_from_the_semiconductors": 20, "structure_from_the_learned_potential": {"lattice_angstrom": [[4.156, 4.156, 0.0], [-8.311, 4.156, 0.0], [-0.946, -2.545, 39.193]], "species": ["Au", "Au", "Ca", "Au", "Au", "Au", "Au", "In", "In", "In", "Ca", "As", "As", "As", "Al", "Al", "Al", "As", "As", "As", "In", "In", "In", "As", "As", "As", "Al", "Al", "Al", "As", "As", "As", "In", "In", "In", "As", "As", "As", "Al", "Al", "Al", "As", "As", "As", "In", "In", "In", "As", "As", "As", "Al", "Al", "Al", "As", "As", "As", "In", "In", "In", "Au", "Au", "As", "Ca", "Au", "Au", "Ca", "Au", "Au", "Au", "Au", "Ca", "Au", "Au", "Au", "Au", "Au", "Ca", "Au", "Au", "Au", "Au", "Au", "Ca", "Au", "Au", "Au"], "cartesian_positions_angstrom": [[-1.029, 3.292, -14.505], [-4.434, 6.578, -13.36], [0.434, 5.847, -12.915], [-5.937, 3.824, -12.525], [-0.8, 0.868, -12.456], [-2.535, 4.822, -12.336], [1.351, 2.914, -12.332], [-1.029, 3.109, -10.974], [-6.285, 5.299, -10.286], [-2.071, 6.42, -10.175], [2.197, 4.289, -9.666], [-3.99, 2.042, -8.779], [0.047, 2.121, -8.603], [-4.217, 6.243, -8.666], [-4.122, 4.093, -7.364], [0.04, -0.012, -7.164], [-0.072, 4.251, -7.237], [-6.168, 4.148, -5.929], [2.055, 4.162, -5.915], [-2.122, 4.157, -5.909], [-2.078, 6.233, -4.298], [-6.233, 6.233, -4.298], [-2.078, 2.078, -4.298], [-4.156, 2.078, -2.695], [-4.156, 6.233, -2.695], [0.0, 2.078, -2.695], [-4.156, 4.156, -1.348], [0.0, 0.0, -1.348], [0.0, 4.156, -1.348], [-6.233, 4.156, 0.0], [2.078, 4.156, 0.0], [-2.078, 4.156, 0.0], [-2.078, 6.233, 1.603], [-6.233, 6.233, 1.603], [-2.078, 2.078, 1.603], [-4.156, 2.078, 3.206], [-4.156, 6.233, 3.206], [0.0, 2.078, 3.206], [-4.156, 4.156, 4.554], [0.0, 0.0, 4.554], [0.0, 4.156, 4.554], [-6.236, 4.14, 5.905], [2.079, 4.158, 5.902], [-2.08, 4.154, 5.899], [-6.22, 6.228, 7.491], [-2.078, 2.083, 7.51], [-2.107, 6.217, 7.52], [0.022, 2.075, 9.099], [-0.012, 6.231, 9.108], [-4.178, 6.212, 9.15], [0.012, 4.153, 10.438], [0.014, 0.012, 10.459], [-4.217, 4.119, 10.501], [-2.075, 4.094, 11.746], [2.097, 4.211, 11.804], [-6.297, 4.089, 11.918], [-6.044, 6.303, 13.391], [-2.224, 6.029, 13.464], [-1.95, 2.108, 13.472], [-4.214, 5.343, 15.202], [0.116, 2.704, 15.05], [-4.238, 2.565, 15.06], [-7.662, 4.082, 15.612], [1.497, 4.944, 16.026], [2.164, 2.41, 16.94], [-1.604, 4.636, 17.096], [-5.081, 3.785, 17.374], [-0.496, 1.854, 17.737], [-3.662, 6.651, 18.064], [-3.145, 1.91, 18.518], [-6.584, 5.202, 19.661], [2.556, 4.133, 19.552], [-1.397, 6.388, 19.746], [-3.505, 4.255, 19.848], [-0.428, 3.498, 20.101], [-3.927, 6.75, 20.944], [-3.137, 1.837, 21.795], [-2.102, 5.132, 22.104], [1.926, 2.968, 22.091], [-0.221, 0.889, 22.03], [-5.393, 4.043, 22.428], [-0.5, 3.304, 23.26], [-3.938, 6.755, 24.073], [1.253, 1.454, 24.353], [-3.038, 3.715, 24.344], [-0.805, 5.779, 24.516]]}, "structure_relaxed_in_r2scan": {"lattice_angstrom": [[4.156, 4.156, 0.0], [-8.311, 4.156, 0.0], [-0.996, -2.497, 39.191]], "species": ["Au", "Au", "Ca", "Au", "Au", "Au", "Au", "In", "In", "In", "Ca", "As", "As", "As", "Al", "Al", "Al", "As", "As", "As", "In", "In", "In", "As", "As", "As", "Al", "Al", "Al", "As", "As", "As", "In", "In", "In", "As", "As", "As", "Al", "Al", "Al", "As", "As", "As", "In", "In", "In", "As", "As", "As", "Al", "Al", "Al", "As", "As", "As", "In", "In", "In", "Au", "Au", "As", "Ca", "Au", "Au", "Ca", "Au", "Au", "Au", "Au", "Ca", "Au", "Au", "Au", "Au", "Au", "Ca", "Au", "Au", "Au", "Au", "Au", "Ca", "Au", "Au", "Au"], "cartesian_positions_angstrom": [[-1.014, 3.281, -14.596], [-4.395, 6.522, -13.437], [0.461, 5.826, -12.9], [-5.926, 3.868, -12.534], [-0.779, 0.804, -12.485], [-2.516, 4.828, -12.356], [1.42, 2.917, -12.338], [-0.964, 3.073, -11.06], [-6.292, 5.284, -10.237], [-2.07, 6.42, -10.177], [2.176, 4.324, -9.67], [-4.011, 2.055, -8.715], [0.011, 2.125, -8.585], [-4.225, 6.25, -8.642], [-4.14, 4.108, -7.337], [0.029, -0.001, -7.159], [-0.08, 4.241, -7.219], [-6.186, 4.151, -5.909], [2.05, 4.16, -5.902], [-2.128, 4.159, -5.89], [-2.078, 6.233, -4.298], [-6.233, 6.233, -4.298], [-2.078, 2.078, -4.298], [-4.156, 2.078, -2.695], [-4.156, 6.233, -2.695], [0.0, 2.078, -2.695], [-4.156, 4.156, -1.348], [0.0, 0.0, -1.348], [0.0, 4.156, -1.348], [-6.233, 4.156, 0.0], [2.078, 4.156, 0.0], [-2.078, 4.156, 0.0], [-2.078, 6.233, 1.603], [-6.233, 6.233, 1.603], [-2.078, 2.078, 1.603], [-4.156, 2.078, 3.206], [-4.156, 6.233, 3.206], [0.0, 2.078, 3.206], [-4.156, 4.156, 4.554], [0.0, 0.0, 4.554], [0.0, 4.156, 4.554], [-6.234, 4.141, 5.903], [2.082, 4.16, 5.898], [-2.078, 4.154, 5.897], [-6.213, 6.231, 7.494], [-2.068, 2.082, 7.514], [-2.094, 6.218, 7.525], [0.031, 2.078, 9.092], [0.0, 6.23, 9.1], [-4.17, 6.21, 9.138], [0.04, 4.155, 10.446], [0.028, 0.01, 10.453], [-4.19, 4.117, 10.503], [-2.053, 4.094, 11.743], [2.122, 4.214, 11.799], [-6.268, 4.085, 11.895], [-6.121, 6.302, 13.404], [-2.236, 6.027, 13.463], [-1.977, 2.114, 13.491], [-4.221, 5.432, 15.236], [0.09, 2.694, 15.086], [-4.239, 2.482, 15.031], [-7.632, 4.094, 15.61], [1.501, 4.879, 16.054], [2.146, 2.352, 16.988], [-1.584, 4.648, 17.047], [-5.045, 3.821, 17.387], [-0.532, 1.859, 17.723], [-3.636, 6.619, 18.043], [-3.157, 1.914, 18.526], [-6.594, 5.196, 19.668], [2.566, 4.11, 19.507], [-1.407, 6.413, 19.748], [-3.508, 4.268, 19.853], [-0.465, 3.53, 20.053], [-3.944, 6.753, 20.919], [-3.122, 1.858, 21.783], [-2.098, 5.171, 22.105], [1.928, 2.977, 22.085], [-0.225, 0.884, 22.023], [-5.483, 3.981, 22.406], [-0.512, 3.302, 23.208], [-3.939, 6.779, 24.101], [1.231, 1.469, 24.316], [-3.031, 3.746, 24.337], [-0.766, 5.751, 24.498]]}}, {"contact_face": "(100)", "contact_strains_percent": [6.6, 6.6], "area_angstrom2": 69.1, "formula": "Al16As35Au40Ca11In20", "electron_barrier_eV": 0.51, "hole_barrier_eV": 0.85, "interface_energy_J_per_m2": 0.23, "rough_electron_barriers_at_the_semiconductors_upper_and_lower_faces_from_the_field_in_its_middle_eV": [0.67, 0.34], "k_mesh": [4, 4, 1], "largest_force_eV_per_angstrom": 0.065, "relaxation_settled": true, "thickest_mixed_layer_angstrom": 2.5, "contact_atoms": 51, "contact_atoms_over_3.6_angstrom_from_the_semiconductors": 34, "structure_from_the_learned_potential": {"lattice_angstrom": [[8.311, 0.0, 0.0], [0.0, 8.311, 0.0], [-1.007, -3.587, 42.111]], "species": ["Au", "Au", "Au", "Au", "Au", "Au", "Au", "Au", "Au", "Au", "Ca", "As", "Ca", "As", "As", "In", "In", "In", "Ca", "As", "As", "As", "As", "In", "Al", "Al", "Al", "Al", "As", "As", "As", "As", "In", "In", "In", "In", "As", "As", "As", "As", "Al", "Al", "Al", "Al", "As", "As", "As", "As", "In", "In", "In", "In", "As", "As", "As", "As", "Al", "Al", "Al", "Al", "As", "As", "As", "As", "In", "In", "In", "In", "As", "As", "As", "As", "Al", "Al", "Al", "Al", "As", "As", "As", "As", "In", "In", "In", "In", "Au", "Au", "Au", "Au", "Au", "Au", "Ca", "Ca", "Au", "Au", "Au", "Au", "Ca", "Ca", "Au", "Au", "Au", "Au", "Au", "Au", "Au", "Au", "Au", "Au", "Ca", "Ca", "Au", "Au", "Au", "Au", "Au", "Au", "Au", "Au", "Au", "Au", "Ca", "Ca"], "cartesian_positions_angstrom": [[2.961, 7.583, -15.842], [7.211, 3.244, -15.718], [5.384, 5.243, -15.704], [0.683, 0.946, -15.628], [6.58, 7.883, -14.69], [1.958, 3.915, -14.878], [7.305, 5.181, -13.683], [0.988, 7.186, -13.832], [2.696, 1.187, -13.797], [3.486, 3.495, -12.54], [4.132, 6.467, -13.26], [1.37, 5.135, -12.371], [8.067, 2.216, -12.991], [6.035, 8.422, -11.812], [5.825, 4.13, -11.785], [3.495, 1.035, -11.205], [1.892, 7.125, -10.377], [6.178, 6.283, -10.208], [2.255, 3.966, -9.799], [0.285, 2.091, -8.722], [4.021, 6.189, -8.668], [4.12, 2.023, -8.595], [0.004, 6.267, -8.668], [6.34, 2.162, -9.977], [0.006, 0.05, -7.283], [0.004, 4.108, -7.279], [4.126, 8.244, -7.243], [4.195, 4.162, -7.208], [6.232, 0.001, -5.931], [6.269, 4.161, -5.912], [2.058, -0.003, -5.9], [2.08, 4.155, -5.912], [6.233, 6.233, -4.298], [6.233, 2.078, -4.298], [2.078, 6.233, -4.298], [2.078, 2.078, -4.298], [0.0, 6.233, -2.695], [0.0, 2.078, -2.695], [4.156, 6.233, -2.695], [4.156, 2.078, -2.695], [0.0, 0.0, -1.348], [0.0, 4.156, -1.348], [4.156, 8.311, -1.348], [4.156, 4.156, -1.348], [6.233, 0.0, 0.0], [6.233, 4.156, 0.0], [2.078, 0.0, 0.0], [2.078, 4.156, 0.0], [6.233, 6.233, 1.603], [6.233, 2.078, 1.603], [2.078, 6.233, 1.603], [2.078, 2.078, 1.603], [0.0, 6.233, 3.206], [0.0, 2.078, 3.206], [4.156, 6.233, 3.206], [4.156, 2.078, 3.206], [0.0, 0.0, 4.554], [0.0, 4.156, 4.554], [4.156, 8.311, 4.554], [4.156, 4.156, 4.554], [6.232, -0.004, 5.908], [6.234, 4.146, 5.9], [2.079, -0.007, 5.902], [2.076, 4.151, 5.911], [2.067, 2.066, 7.507], [6.224, 6.221, 7.5], [6.235, 2.077, 7.51], [2.083, 6.234, 7.512], [4.15, 2.08, 9.114], [8.303, 6.237, 9.108], [4.161, 6.216, 9.131], [-0.002, 2.063, 9.133], [4.186, 0.003, 10.447], [0.021, 4.164, 10.444], [4.132, 4.138, 10.488], [8.278, 8.292, 10.486], [2.1, 8.255, 11.757], [6.259, 4.12, 11.777], [6.206, 8.266, 11.893], [2.047, 4.113, 11.876], [2.11, 6.251, 13.45], [6.291, 2.11, 13.453], [6.119, 6.105, 13.47], [2.001, 1.944, 13.428], [3.96, 2.694, 15.078], [8.118, 6.814, 15.103], [0.1, 1.575, 15.348], [4.179, 5.763, 15.365], [6.506, 3.475, 15.92], [2.342, 7.788, 15.789], [1.237, 4.388, 16.138], [5.442, 0.284, 16.118], [6.335, 5.849, 17.242], [2.232, 1.705, 17.317], [0.115, 8.153, 17.648], [4.231, 3.986, 17.624], [3.109, 6.796, 18.519], [7.277, 2.632, 18.71], [1.972, 3.717, 19.186], [6.133, 7.893, 19.115], [4.221, 1.724, 19.23], [-0.006, 5.78, 19.131], [5.36, 4.982, 20.098], [1.315, 0.798, 20.114], [0.063, 3.806, 21.235], [4.166, 7.899, 21.048], [6.155, 1.536, 21.272], [1.964, 5.832, 21.079], [7.282, 6.899, 21.925], [3.12, 2.738, 22.062], [6.135, 3.82, 22.758], [2.146, 7.954, 22.85], [0.126, 1.562, 22.78], [4.07, 5.775, 22.778], [0.92, 5.064, 23.768], [5.0, 0.473, 23.781], [4.187, 3.846, 24.77], [0.107, 7.785, 24.692], [2.102, 1.63, 24.848], [6.104, 5.921, 24.584], [3.178, 6.93, 25.687], [7.3, 2.616, 25.414]]}, "structure_relaxed_in_r2scan": {"lattice_angstrom": [[8.311, 0.0, 0.0], [0.0, 8.311, 0.0], [-1.022, -3.602, 42.009]], "species": ["Au", "Au", "Au", "Au", "Au", "Au", "Au", "Au", "Au", "Au", "Ca", "As", "Ca", "As", "As", "In", "In", "In", "Ca", "As", "As", "As", "As", "In", "Al", "Al", "Al", "Al", "As", "As", "As", "As", "In", "In", "In", "In", "As", "As", "As", "As", "Al", "Al", "Al", "Al", "As", "As", "As", "As", "In", "In", "In", "In", "As", "As", "As", "As", "Al", "Al", "Al", "Al", "As", "As", "As", "As", "In", "In", "In", "In", "As", "As", "As", "As", "Al", "Al", "Al", "Al", "As", "As", "As", "As", "In", "In", "In", "In", "Au", "Au", "Au", "Au", "Au", "Au", "Ca", "Ca", "Au", "Au", "Au", "Au", "Ca", "Ca", "Au", "Au", "Au", "Au", "Au", "Au", "Au", "Au", "Au", "Au", "Ca", "Ca", "Au", "Au", "Au", "Au", "Au", "Au", "Au", "Au", "Au", "Au", "Ca", "Ca"], "cartesian_positions_angstrom": [[2.974, 7.654, -15.858], [7.277, 3.29, -15.767], [5.393, 5.222, -15.733], [0.649, 0.902, -15.628], [6.582, 7.905, -14.638], [2.002, 3.996, -14.841], [7.304, 5.19, -13.731], [1.051, 7.178, -13.826], [2.668, 1.24, -13.816], [3.571, 3.482, -12.549], [4.147, 6.438, -13.306], [1.34, 5.116, -12.387], [8.055, 2.23, -13.025], [6.023, 8.427, -11.818], [5.871, 4.158, -11.769], [3.472, 1.024, -11.218], [1.889, 7.115, -10.399], [6.169, 6.296, -10.199], [2.24, 3.936, -9.86], [0.276, 2.079, -8.714], [4.008, 6.186, -8.656], [4.096, 2.031, -8.584], [0.006, 6.248, -8.655], [6.323, 2.173, -9.981], [0.002, 0.04, -7.287], [-0.004, 4.1, -7.278], [4.117, 8.249, -7.245], [4.191, 4.154, -7.207], [6.225, -0.003, -5.925], [6.264, 4.157, -5.9], [2.052, -0.004, -5.888], [2.077, 4.157, -5.902], [6.233, 6.233, -4.298], [6.233, 2.078, -4.298], [2.078, 6.233, -4.298], [2.078, 2.078, -4.298], [0.0, 6.233, -2.695], [0.0, 2.078, -2.695], [4.156, 6.233, -2.695], [4.156, 2.078, -2.695], [0.0, 0.0, -1.348], [0.0, 4.156, -1.348], [4.156, 8.311, -1.348], [4.156, 4.156, -1.348], [6.233, 0.0, 0.0], [6.233, 4.156, 0.0], [2.078, 0.0, 0.0], [2.078, 4.156, 0.0], [6.233, 6.233, 1.603], [6.233, 2.078, 1.603], [2.078, 6.233, 1.603], [2.078, 2.078, 1.603], [0.0, 6.233, 3.206], [0.0, 2.078, 3.206], [4.156, 6.233, 3.206], [4.156, 2.078, 3.206], [0.0, 0.0, 4.554], [0.0, 4.156, 4.554], [4.156, 8.311, 4.554], [4.156, 4.156, 4.554], [6.231, 0.001, 5.909], [6.234, 4.151, 5.904], [2.079, -0.004, 5.905], [2.076, 4.156, 5.913], [2.067, 2.071, 7.518], [6.224, 6.228, 7.513], [6.235, 2.08, 7.524], [2.085, 6.238, 7.527], [4.148, 2.088, 9.113], [8.303, 6.247, 9.108], [4.161, 6.227, 9.134], [-0.003, 2.069, 9.132], [4.181, 0.017, 10.472], [0.013, 4.174, 10.459], [4.142, 4.146, 10.508], [8.29, 8.3, 10.509], [2.098, 8.289, 11.8], [6.257, 4.143, 11.807], [6.214, 8.299, 11.889], [2.049, 4.149, 11.865], [2.126, 6.261, 13.484], [6.296, 2.125, 13.493], [6.047, 6.148, 13.5], [1.941, 2.003, 13.469], [3.97, 2.703, 15.073], [8.1, 6.79, 15.106], [0.082, 1.56, 15.4], [4.145, 5.745, 15.416], [6.518, 3.48, 15.97], [2.312, 7.777, 15.831], [1.243, 4.384, 16.177], [5.419, 0.281, 16.136], [6.309, 5.863, 17.253], [2.25, 1.694, 17.329], [0.109, 8.165, 17.671], [4.231, 3.996, 17.659], [3.127, 6.758, 18.491], [7.303, 2.603, 18.722], [1.954, 3.668, 19.201], [6.128, 7.895, 19.106], [4.254, 1.745, 19.242], [0.027, 5.741, 19.073], [5.432, 4.91, 20.126], [1.348, 0.699, 20.132], [0.067, 3.801, 21.243], [4.159, 7.866, 20.987], [6.143, 1.5, 21.286], [1.951, 5.827, 21.039], [7.327, 6.926, 21.843], [3.126, 2.762, 22.06], [6.134, 3.792, 22.748], [2.168, 7.948, 22.794], [0.129, 1.529, 22.742], [4.058, 5.736, 22.71], [0.909, 5.068, 23.722], [4.959, 0.432, 23.713], [4.246, 3.926, 24.806], [0.199, 7.736, 24.663], [2.094, 1.642, 24.785], [6.12, 5.983, 24.446], [3.208, 6.943, 25.634], [7.311, 2.613, 25.342]]}}], "notes_on_the_results": {"notes": ["in 1 of its 3 cells the two crystals have mixed, so the interface isn't abrupt: the barrier there is that of the mixed layer found, and not of the contact's own crystal and face, and the interface energy includes the heat of that reaction, as far as this thin cell and short search let it go", "the search could add or remove atoms at the chemical potentials given, as if from a reservoir, and the interface energy includes what that gained; had the two crystals been their only source, with pure elements left over or the alloy's proportions shifted, the same cells would give 0.72 J/m², or less if those elements reacted in turn", "along (001) this ordered alloy is a stack of pure planes, and the search tried only three of each face's four endings, so which parent compound's layer meets the contact, and a surplus of up to a plane, may come from that limit or from only a slight preference"]}, "run_times": ["structure search with the learned potential PET-MAD, 3 runs (86 to 155 atoms): 486 to 717 s each on 16 vCPUs (AMD EPYC).", "r²SCAN relaxation in our DFT code, 3 runs (86 to 155 atoms): 55 to 333 s each on 16 vCPUs (AMD EPYC, Intel Xeon).", "r²SCAN single point in our DFT code (155 atoms): 273 s on 60 vCPUs (AMD EPYC).", "r²SCAN single point in our DFT code, 2 runs (86 to 122 atoms): 144 to 215 s each on 16 vCPUs (AMD EPYC)."]}